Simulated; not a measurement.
{"formula": "ZrPdAl", "space_group": "P6_3/mmc", "property": "electric field gradients and quadrupole couplings", "method": {"name": "r²SCAN", "program": "our DFT code", "known_error": "In our tests on 74 crystals, 83 quadrupole couplings of various elements lay typically 10% from the measured ones, and within 25% four times in five, though small ones can be far off."}, "notes": ["The gradients are for atoms at rest. Vzz is the tensor's principal value of largest size. A coupling is the size of eQVzz/h, for the isotope's tabulated quadrupole moment Q (Stone, IAEA, INDC(NDS)-0833, 2021).", "The gradient at Pd is what is left of large parts that cancel. In our repeats of gradients over 0.3 × 10²¹ V/m² that passed our other checks, our DFT code's and VASP's sizes differed by over a quarter at 3 of 36 sites of Pd and 12 of 55 of Pt."], "caution": "Some of these results are doubtful; see the notes after them.", "structure": {"cell": {"a": 4.573, "c": 5.694}, "sites": [["Zr", "2a", 0, 0, 0], ["Pd", "2c", "1/3", "2/3", 0.25], ["Al", "2d", "1/3", "2/3", 0.75]], "relaxed_in": "r²SCAN", "starting_structure": "a calculated one from the Alexandria database"}, "values": {"sites": {"Zr": {"Vzz_1e21_V_per_m2": 3.23, "asymmetry": 0.0, "isotope": "91Zr", "quadrupole_coupling_size_MHz": 13.7, "highest_NQR_line_MHz": 4.12}, "Pd": {"Vzz_1e21_V_per_m2": 6.93, "asymmetry": 0.0, "isotope": "105Pd", "quadrupole_coupling_size_MHz": 111, "highest_NQR_line_MHz": 33.2}, "Al": {"Vzz_1e21_V_per_m2": 2.55, "asymmetry": 0.0, "Vzz_axis": "along c (towards a neighbouring Pd)", "isotope": "27Al", "quadrupole_coupling_size_MHz": 9.05, "highest_NQR_line_MHz": 2.72}}}, "ground_state": {"method": "r²SCAN", "program": "our DFT code", "energy_above_hull_meV_per_atom": 57, "magnetic_order": "none"}, "notes_on_the_results": {"notes": ["By Löwdin's projections, Al's p orbital along the axis of Vzz holds 0.74 electrons, and the two across it 0.86 each on average. These counts move charge from anions to cations, so they compare only between sites with like neighbours, and to about 0.03 electron. In our tests an imbalance of under 0.2 electron followed the gradient poorly.", "At Zr and Pd, a coarser mesh of k-points may change the gradient by up to a quarter, or by 0.04 × 10²¹ V/m² where it is small.", "The remaining notes are on the crystal's structure and ground state.", "The crystal lies 57 meV per atom above another structure of this formula, one built by analogy with a form of ZrPtAl, in space group P-62c."]}, "run_times": {"this_property": ["Our DFT code, r²SCAN single point with electric field gradients (6 atoms, 4,860 k-points): 9 s on 16 vCPUs (Intel Xeon).", "Our DFT code, r²SCAN single point with electric field gradients (6 atoms, 2,156 k-points): 10 s on 4 vCPUs (AMD EPYC).", "Our DFT code, r²SCAN single point (6 atoms, 1,089 k-points): 8 s on 4 vCPUs (AMD EPYC).", "Together these used 3.6 vCPU-minutes."]}}